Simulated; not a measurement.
{"fragment": "ring-C6", "formula": "C6", "abbreviations": {"ring-C6": "a ring of bare carbon atoms, C6"}, "face": "Ru(10-15)", "about": "Part of a survey of atoms and small clusters of C, B, Si and P, some with N or O, which a precursor or co-reactant might leave in the thermal atomic layer deposition of Ru on itself. The slab was cut from the crystal at rev-vdW-DF2's lattice (a = 2.711, c = 4.276 Å), and is 7.2 Å thick, with its lowest 50% of atoms held. It has narrow (0001) terraces, between steps of both close-packed sorts. In rev-vdW-DF2's tests of this slab with Cl, CO and an adatom, a finer k-mesh than the energies' moved an energy of adsorption by up to 0.01 eV (0.6%), a wider cell (where the site was the same) by 0.01 eV (0.6%), and more held layers by 0.13 eV (7.0%), where the percentages are of those energies' mean size.", "method": "Plane-wave PAW DFT. rev-vdW-DF2 made the structures and vibrations, from starts that learned potentials proposed, and r²SCAN+rVV10, optB88-vdW and RPBE are single points on those structures. optB88-vdW is close kin to rev-vdW-DF2, so their agreement shows little, and RPBE has no dispersion, so it binds large fragments too weakly. A star marks what is adsorbed. Each fragment is alone in its cell on a clean face, where a film that grows is crowded and rough. Energies are electronic, with no zero-point energy unless they say so. The slab is Ru80, with its lowest 40 atoms held, in a cell of 1.35 nm² by 22.5 Å, with a dipole correction. Its k-mesh is 2×2 shifted for structures and 3×3 for energies, which are extrapolated from a Gaussian smearing of 0.2 eV. Each energy had a search for lower electronic states. rev-vdW-DF2's also tested for a magnet, and the other methods have spin only where it found one. Free molecules and solids were relaxed in rev-vdW-DF2 too, in cells and meshes of their own, and each method has one cutoff for them and the slab. Atoms count as bonded within 1.22 times the sum of their covalent radii plus 0.1 Å, and hollows of different stacking aren't told apart. Wavenumbers are with the slab held still, so by the reduced mass the stretch of a bond to one of its atoms is too low, by up to about half where that atom is much the lighter.", "search": "The learned potential PET-MAD relaxed 112 starts, which were made by docking it at random sites. It then tried 96 changes to the lowest. Another learned potential relaxed 144 more starts. DFT relaxed 3 of the proposed structures.", "known_errors": ["Against 9 binding energies of H, O and small molecules on Ru, Rh and Ir, derived from measurements, the mean absolute error was 0.33 eV (29% of the mean size) in rev-vdW-DF2, 0.49 (43%) in r²SCAN+rVV10, 0.33 (29%) in optB88-vdW and 0.29 (25%) in RPBE. In rev-vdW-DF2, all of them were too strong. RPBE's error is mostly that of NH₃ and two alkanes, which it binds too weakly or not at all. In rev-vdW-DF2, 7 differences between them of over 0.2 eV (0.61 on average) were 25% off, and 100% had the right sign. So rev-vdW-DF2 missed our pass mark (0.2 eV and 25%, with differences under 50% off and 85% right in sign). Trends between faces are barely tested. No measured case had a halogen, a precursor or a large ligand, or was on Mo or a compound.", "No measured case had B, Si, P, a bare cluster or a C–C scission, and the error in an energy of formation grows with each atom.", "A random 75 early fragments were searched again, about three times as hard and from another seed. In rev-vdW-DF2 that found a state over 0.1 eV lower (3% of a mean formation energy) in 6 of them, by at most 0.8 eV. The larger ones among them had had about 50 to 65 starts on PET-MAD, where later ones have 112."], "formation_energy_eV": {"reaction": "6 CH4(g) → ring-C6* + 12 H2(g)", "rev-vdW-DF2": 9.24, "r²SCAN+rVV10": 10.29, "optB88-vdW": 9.54, "RPBE": 11.36, "range": "2.12 eV, 21% of their mean size (1.05 eV without RPBE)", "signs": "agree"}, "formation_energy_per_atom_eV": {"rev-vdW-DF2": 1.54, "r²SCAN+rVV10": 1.71, "optB88-vdW": 1.59, "RPBE": 1.89}, "in_rev-vdW-DF2": {"bonded": "C to 3 Ru (×2); C to 2 Ru (×4)", "bonds_to_the_slab_Å": {"C1–Ru(s)": [2.13, 2.4, 2.43], "C2–Ru(s)": [2.15, 2.18], "C3–Ru(s)": [2.15, 2.18], "C4–Ru(s)": [2.12, 2.4, 2.44], "C5–Ru(s)": [2.11, 2.17], "C6–Ru(s)": [2.11, 2.17]}, "own_bonds_Å": {"C1–C2": 1.46, "C2–C3": 1.5, "C3–C4": 1.46, "C4–C5": 1.46, "C1–C6": 1.46, "C5–C6": 1.47}, "bader_charge_e": -1.63, "bader_charges_e": {"C1": -0.27, "C2": -0.28, "C3": -0.28, "C4": -0.27, "C5": -0.26, "C6": -0.26}, "work_function_eV": {"clean": 4.87, "with_it": 5.07}, "d_band_centre_of_the_bonded_atoms_when_clean_eV": -1.45, "largest_move_of_a_slab_atom_Å": 0.17, "wavenumbers_cm-1": "220 266 269 366 414 441 502 520 582 602 628 797 816 865 887 953 1036 1062", "poses_and_their_eV_above_it_on_the_structures_mesh": [["C to 3 Ru (×2); C to 2 Ru (×4)", 0.0], ["C to 3 Ru (×2); C to 2 Ru (×4)", 0.44], ["C to 1 Ru; C to 2 Ru (×2); C to 3 Ru (×3)", 0.45]], "structure_Å": "C1 0.00 0.00 0.64; C2 1.23 0.79 0.55; C3 1.06 2.28 0.55; C4 -0.30 2.79 0.64; C5 -1.46 1.99 1.05; C6 -1.30 0.53 1.05; Ru(s) 1.10 0.15 -1.53; Ru(s) -1.30 1.27 -0.92; Ru(s) -0.84 -1.45 -0.67; Ru(s) 3.24 0.39 -0.09; Ru(s) 0.80 2.88 -1.53; Ru(s) 2.95 3.09 -0.10; Ru(s) -1.43 4.03 -0.67; Ru(s) -3.37 2.40 0.10; Ru(s) -3.08 -0.28 0.10"}, "run_times": ["a search for a fragment's poses with the learned potential PET-MAD (86 atoms): 352 s on 16 vCPUs (Intel Xeon).", "relaxations with a learned potential, and not DFT (86 atoms): 17 s on one shared H100.", "rev-vdW-DF2 relaxation of a slab, 4 runs (80 to 86 atoms): 45 to 269 s each on 16 vCPUs (AMD EPYC, Intel Xeon).", "rev-vdW-DF2 single point on a slab, with a search for lower electronic states, 3 runs (80 to 86 atoms): 29 to 428 s each on 16 vCPUs (AMD EPYC).", "r²SCAN+rVV10 single point on a slab, with a search for lower electronic states, 2 runs (80 to 86 atoms): 156 to 396 s each on 16 vCPUs (AMD EPYC, Intel Xeon).", "optB88-vdW single point on a slab, with a search for lower electronic states, 2 runs (80 to 86 atoms): 51 to 54 s each on 16 vCPUs (AMD EPYC).", "RPBE single point on a slab, with a search for lower electronic states, 2 runs (80 to 86 atoms): 37 to 55 s each on 16 vCPUs (AMD EPYC).", "rev-vdW-DF2 force constants of an adsorbate by finite differences in the DFT code (86 atoms): 747 s on 16 vCPUs (AMD EPYC)."]}